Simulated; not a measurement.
{"formula": "K2TiI2Br4", "space_group": "C2/m", "property": "refractive index and optical absorption", "method": {"name": "r²SCAN+rVV10 by independent particles, moved to HSE06's gap, without excitons, local fields, phonons or spin–orbit coupling", "program": "dft", "known_error": "In our tests on 54 crystals with direct gaps over 1.2 eV, it missed the refractive index measured below the gap by 3% on average, while Abbe numbers were about a quarter too high, and absorption near the edge was often only half the measured."}, "notes": ["If p, d or f levels of I form a band edge, spin–orbit coupling mixes them, which can brighten a weak or forbidden transition, though not one that parity forbids.", "The onsets share the error of HSE06's gap. We have no test on such crystals, and in our tests on other compounds of early transition metals HSE06 was usually wider than the measured gap, mostly an edge of absorption, by 0.4 to 1.0 eV.", "The remaining notes are on the crystal's structure and ground state.", "The gap of a halide in r²SCAN+rVV10 is typically 25 to 35% too narrow, by our tests.", "With spin–orbit coupling a gap in r²SCAN+rVV10 is usually too narrow, so it needn't be nearer the real one than the gap without."], "caution": "Some of these results are doubtful; see the notes after them.", "structure": {"cell": {"a": 13.153, "b": 7.341, "c": 7.46, "beta": 123.86}, "sites": [["K", "4i", 0.25, 0, 0.7884], ["Ti", "2a", 0, 0, 0], ["I", "4i", 0.2496, 0, 0.3166], ["Br", "8j", 0.0311, 0.2403, 0.7967]], "relaxed_in": "r²SCAN+rVV10", "starting_structure": "a calculated one from the Alexandria database"}, "values": {"refractive_index_at_long_wavelengths": 2.16, "electronic_permittivity": 4.65, "refractive_index_at_589_nm": 2.56, "refractive_index_at_589_nm_by_polarisation": {"at 22° from c": 2.43, "along b": 2.48, "at 56° from a": 2.75}, "birefringence_at_long_wavelengths": 0.123, "birefringence_at_589_nm": 0.316, "abbe_number": null, "onset_of_direct_absorption_at_1_per_μm_eV": 2.31, "onset_above_band_gap_eV": 0.03, "onset_of_direct_absorption_at_10_per_μm_eV": 2.42, "direct_absorption_at_589_nm_per_μm": 0, "efficiency_of_an_ideal_solar_cell_0.5_μm_thick_by_direct_absorption_percent": 16.2}, "ground_state": {"method": "r²SCAN+rVV10", "program": "dft", "energy_above_hull_meV_per_atom": 6, "magnetic_order": "none"}, "notes_on_the_results": {"notes": ["Every transition is moved up by 0.79 eV, which makes the least direct gap 2.29 eV, as in HSE06. That is also its band gap, to within 0.02 eV.", "The transition across r²SCAN+rVV10's least direct gap, at Γ, is weak: its Kane energy 2|p|²/m is 0.46 eV, as a mean over polarisations. That is summed over the 2 transitions within about 0.03 eV of the lowest. The first transition at that point whose mean Kane energy is 1 eV or more lies 1.81 eV higher.", "The polarisations' onsets lie close together: their spread, from where one reaches 1 per μm to where all do, is 0.04 eV.", "Up to 9 eV, the mean ε₂, smoothed by 0.1 eV, has peaks of 6.1 at 2.6 eV, 4.8 at 4.1 eV and 2.3 at 6.4 eV.", "The mean index rises by 0.5261 from 656 to 486 nm, for an Abbe number of 3.0, which doesn't count, since the crystal absorbs at or near those wavelengths.", "Sunlight (AM1.5G) offers 9.4 mA/cm² above the band gap of 2.27 eV, of which a film 500 nm thick on a mirror, with no reflection at its front, absorbs 8.9. With only the radiative loss of a perfect absorber with that gap, a film's efficiency would be 16.2%.", "Spin–orbit coupling, which is left out, narrows the least direct gap by 0.25 eV, and may move the onsets by as much. The absorption at 589 nm could then be much stronger."]}, "run_times": {"this_property": ["HSE06 single point with band energies (9 atoms, 48 k-points, bands at 4 k-points): 13 s on 16 vCPUs (AMD EPYC).", "r²SCAN+rVV10 single point with independent-particle optics (9 atoms, 60 k-points, 103 bands, k·p interpolation between the k-points): 67 s on 4 vCPUs (Intel Xeon).", "r²SCAN+rVV10 single point with independent-particle optics (9 atoms, 60 k-points, 1 k-point for the optics, 24 empty bands): 45 s on 4 vCPUs (Intel Xeon).", "Together these used 11 vCPU-minutes."]}}